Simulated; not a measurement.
{"formula": "TiTa3Cr8", "space_group": "R3m", "property": "optical response and colour of a metal", "method": {"name": "r²SCAN", "program": "dft", "known_error": "In our tests on 21 metals, its reflectance near 633 nm missed the measured one by 4 percentage points in the median, but by 19 to 28 in copper, TiN and AuAl₂, and in an earlier test by 38 in VN."}, "notes": ["The spectrum is that of independent particles, without local fields or spin–orbit coupling. The free electrons' damping isn't calculated, but taken as 0.1 eV. The transitions between bands are smeared by 0.1 eV, and their lifetimes, which would smooth peaks and dips, are left out.", "A reflectance is a flat surface's at normal incidence, and the colour is that of its mirror reflection in daylight. They and ε are means over polarisations. The film is free-standing and has that mean ε, and the sunlight is AM1.5G. The sphere is far smaller than the wavelength, and a value for a range is a mean over photon energy.", "The lowest plasmon is taken as the first energy at which ε₁ rises through zero with an ε₂ under 2, or under 5 if that zero is sharp. The strongest peak of energy loss can lie far higher. Over 8 eV ε₁ often grazes zero, so the plasmon can be many eV wide, and another zero could have counted. Its energy hasn't been tested against measurement.", "The remaining notes are on the crystal's structure and ground state.", "r²SCAN puts the magnetic metals Cr, Fe and Co too low in energy beside many of their compounds, so one that has been made can seem unstable, most of all where that element is among its competing phases."], "values": {"unscreened_plasma_energy_of_free_electrons_eV": 4.16, "least_unscreened_plasma_energy_over_polarisations_eV": 3.99, "polarisation_of_plasmon_and_onset": "none, as they are those of the mean ε", "lowest_plasmon_eV": 10.33, "interband_onset_eV": null, "reflectance_percent": {"450 nm": 65, "550 nm": 66, "633 nm": 66, "650 nm": 66}, "permittivity_at_633_nm": {"ε1": 7.8, "ε2": 52}, "interband_ε2": {"0.5 eV": 39, "0.75 eV": 25, "1 eV": 22, "1.25 eV": 31, "1.5 eV": 39, "2 eV": 50, "3 eV": 21, "5 eV": 13}, "colour_CIELAB": {"L*": 85, "a*": -1, "b*": 1, "C*": 2}, "sunlight_absorbed_by_an_opaque_piece_percent": 38, "daylight_through_a_10_nm_film_percent": 8, "width_of_hyperbolic_range_eV": 0.0, "absorption_of_a_small_sphere_in_water_um2_per_um3": {"400 to 700 nm": 8.1, "700 to 1350 nm": 2.3}, "mean_interband_ε2_from_800_to_2500_nm": 29}, "structure": {"cell": {"a": 4.861, "c": 23.814}, "sites": [["Ti", "3a", 0, 0, 0], ["Ta", "3a", 0, 0, 0.1243], ["Ta", "3a", 0, 0, 0.4998], ["Ta", "3a", 0, 0, 0.6255], ["Cr", "3a", 0, 0, 0.3124], ["Cr", "3a", 0, 0, 0.8124], ["Cr", "9b", 0.1665, 0.8335, 0.8961], ["Cr", "9b", 0.1669, 0.8331, 0.3954]], "relaxed_in": "r²SCAN", "starting_structure": "a guess, made by putting other elements into another crystal's structure, and relaxing or resizing it with learned potentials"}, "ground_state": {"method": "r²SCAN", "program": "dft", "energy_above_hull_meV_per_atom": 55, "magnetic_order": "none"}, "notes_on_the_results": {"notes": ["The free electrons' plasma energy is 4.16 eV (4.2 across c and 4.0 along c). The mean ε₁ first rises through zero at 0.74 eV, but with an ε₂ of 29 that is too damped to count as a plasmon. The lowest zero that is sharp, or has little loss, is the plasmon at 10.33 eV.", "Up to 8 eV, the mean ε₂ of the transitions between bands has a local peak of 53 at 1.9 eV. It is already over 1 at 0.3 eV, the lowest energy that is looked at, so no onset is given. A clear window, in which it stays under 1 just above the plasmon, is looked for only where the plasmon lies under 5 eV.", "The absorption of a small sphere of it in water has no strong, clear peak between 0.5 and 5 eV, but rises to 38 μm² per μm³ by 5 eV. The sphere's plasmon needs ε₁ near −3.5 and a small ε₂."]}, "run_times": {"this_property": ["r²SCAN single point with independent-particle optics (12 atoms, 392 k-points, 195 bands, k·p interpolation between the k-points): 3.5 min on 4 vCPUs (AMD EPYC)."]}}